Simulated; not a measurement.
{"material": "amorphous Y₀.₈Zr₀.₂O₁.₆ on 4H-SiC", "family": "amorphous insulators on GaN and silicon carbide", "design": {"channel": "4H-SiC", "host": "Y", "guest": "Zr", "share": 0.2, "nitrogen": 0}, "what": "one periodic stack of amorphous Y₀.₈Zr₀.₂O₁.₆ and 4H-SiC(0001), with two interfaces", "formula": "Y28Zr7C120H24O68Si120", "method": "Quenched from the melt with the learned potential PET-MAD, and partly relaxed in r²SCAN with the channel's inner planes held. The barriers use this stack's line-up, HSE06 edges for the channel, and dielectric-dependent PBE0 edges for the vibrating glass. The channel is two mirrored halves, whose backs are capped with hydrogen and face each other across a gap.", "check_against_measurements": {"summary": "Barriers for holes were compared with 18 photoemission values from three groups, mostly of simple oxides on GaN. A change of insulator within one group's values was 0.63 eV off, against 1.03 eV for predicting no change, but among the metal oxides alone it was hardly better than predicting no change. Barriers for electrons failed the same check (1.6 eV off, no better than no change), and oxynitrides, the interface's own dipole and the other properties are unchecked.", "properties": {"barrier for holes": {"bar": "missed, with an error in a change of 0.63 eV, where 0.5 was allowed and predicting no change gives 1.03", "least_change_taken_as_resolved": "0.65 eV"}}, "failed": {"barrier for electrons": "an error in a change of 1.63 eV, against a bar of 0.50 and 1.60 for predicting no change"}}, "known_limit": "Against 12 measured cases on GaN and SiC, ten of this method's conduction edges were within about 0.8 eV, as often high as low. MgO's was about 3 eV too low, and that of an oxide of Al and Ti 1.5 eV too high. So a change in the barrier for electrons between insulators was no better than predicting none.", "caveats": ["By our own rule, a cell is partly crystallised if its cations' strongest Bragg peak is over half a perfect crystal's. Glassy ones have 0.15 to 0.4 of it, and some lie between.", "The hybrid's gaps of these glasses can miss those of real films by about 2 eV either way. Silica's is 9.9 eV against a measured 8.9 (Afanas'ev and Stesmans, 2000), and MgO's barriers on GaN are 2.3 eV for holes and 0.1 for electrons, against a measured 1.2 and 2.8 (Supardan and colleagues, 2019)."], "caution": "Some of these results are doubtful; see the notes after them.", "quench_ps": 13.8, "partly_crystallised": false, "strongest_bragg_peak_of_the_cations": 0.426, "barriers_ev": {"electrons": -0.454, "holes": 2.923}, "r2scan_gap_at_one_k_point_ev": 1.973, "largest_force_left_ev_angstrom": 0.314, "structure_from_learned_potential": {"lattice_angstrom": [[9.228, 5.328, 0.0], [-9.228, 5.328, 0.0], [0.0, 0.0, 44.906]], "sites_fractional": [["Si", 0.0001, 0.5049, 0.611], ["Si", 0.1638, 0.8396, 0.6108], ["Si", 0.9914, 0.9999, 0.6095], ["Si", 0.1702, 0.3366, 0.6104], ["Si", 0.3307, 0.6679, 0.6105], ["Si", 0.3285, 0.1676, 0.6104], ["Si", 0.5057, 0.5021, 0.6114], ["Si", 0.6639, 0.8343, 0.6109], ["Si", 0.4995, 0.0006, 0.6112], ["Si", 0.6683, 0.3382, 0.6104], ["Si", 0.8361, 0.6715, 0.6097], ["Si", 0.8386, 0.1758, 0.6112], ["C", 0.1663, 0.6717, 0.5968], ["C", 0.3343, 0.0031, 0.5968], ["C", 0.1632, 0.1668, 0.5962], ["C", 0.3378, 0.5036, 0.5971], ["C", 0.498, 0.8344, 0.5967], ["C", 0.4991, 0.3338, 0.5968], ["C", 0.6678, 0.67, 0.5966], ["C", 0.8276, 0.0033, 0.5963], ["C", 0.6672, 0.1695, 0.5977], ["C", 0.8332, 0.5027, 0.5961], ["C", 0.999, 0.8371, 0.5956], ["C", 0.0034, 0.3388, 0.5964], ["Si", 0.1665, 0.6675, 0.5546], ["Si", 0.3336, 0.0004, 0.5546], ["Si", 0.166, 0.1666, 0.5543], ["Si", 0.3343, 0.5007, 0.5547], ["Si", 0.4996, 0.8336, 0.5545], ["Si", 0.4997, 0.3334, 0.5545], ["Si", 0.6667, 0.6673, 0.5544], ["Si", 0.832, 0.0006, 0.5544], ["Si", 0.6667, 0.167, 0.5548], ["Si", 0.8334, 0.5003, 0.5543], ["Si", 0.9999, 0.8338, 0.554], ["Si", 0.0005, 0.3341, 0.5545], ["C", 0.1667, 0.5, 0.5403], ["C", 0.3333, 0.8333, 0.5403], ["C", 0.1667, 1.0, 0.5403], ["C", 0.3333, 0.3333, 0.5403], ["C", 0.5, 0.6667, 0.5403], ["C", 0.5, 0.1667, 0.5403], ["C", 0.6667, 0.5, 0.5403], ["C", 0.8333, 0.8333, 0.5403], ["C", 0.6667, 1.0, 0.5403], ["C", 0.8333, 0.3333, 0.5403], ["C", 0.0, 0.6667, 0.5403], ["C", 0.0, 0.1667, 0.5403], ["Si", 0.1667, 0.5, 0.4981], ["Si", 0.3333, 0.8333, 0.4981], ["Si", 0.1667, 1.0, 0.4981], ["Si", 0.3333, 0.3333, 0.4981], ["Si", 0.5, 0.6667, 0.4981], ["Si", 0.5, 0.1667, 0.4981], ["Si", 0.6667, 0.5, 0.4981], ["Si", 0.8333, 0.8333, 0.4981], ["Si", 0.6667, 1.0, 0.4981], ["Si", 0.8333, 0.3333, 0.4981], ["Si", 0.0, 0.6667, 0.4981], ["Si", 0.0, 0.1667, 0.4981], ["C", 0.1667, 0.6667, 0.4841], ["C", 0.3333, 0.0, 0.4841], ["C", 0.1667, 0.1667, 0.4841], ["C", 0.3333, 0.5, 0.4841], ["C", 0.5, 0.8333, 0.4841], ["C", 0.5, 0.3333, 0.4841], ["C", 0.6667, 0.6667, 0.4841], ["C", 0.8333, 0.0, 0.4841], ["C", 0.6667, 0.1667, 0.4841], ["C", 0.8333, 0.5, 0.4841], ["C", 0.0, 0.8333, 0.4841], ["C", 0.0, 0.3333, 0.4841], ["Si", 0.1667, 0.6667, 0.442], ["Si", 0.3333, 0.0, 0.442], ["Si", 0.1667, 0.1667, 0.442], ["Si", 0.3333, 0.5, 0.442], ["Si", 0.5, 0.8333, 0.442], ["Si", 0.5, 0.3333, 0.442], ["Si", 0.6667, 0.6667, 0.442], ["Si", 0.8333, 0.0, 0.442], ["Si", 0.6667, 0.1667, 0.442], ["Si", 0.8333, 0.5, 0.442], ["Si", 0.0, 0.8333, 0.442], ["Si", 0.0, 0.3333, 0.442], ["C", 1.0, 0.5, 0.4282], ["C", 0.1667, 0.8333, 0.4282], ["C", 0.0, 0.0, 0.4282], ["C", 0.1667, 0.3333, 0.4282], ["C", 0.3333, 0.6667, 0.4282], ["C", 0.3333, 0.1667, 0.4282], ["C", 0.5, 0.5, 0.4282], ["C", 0.6667, 0.8333, 0.4282], ["C", 0.5, 1.0, 0.4282], ["C", 0.6667, 0.3333, 0.4282], ["C", 0.8333, 0.6667, 0.4282], ["C", 0.8333, 0.1667, 0.4282], ["Si", 1.0, 0.5, 0.386], ["Si", 0.1667, 0.8333, 0.386], ["Si", 0.0, 0.0, 0.386], ["Si", 0.1667, 0.3333, 0.386], ["Si", 0.3333, 0.6667, 0.386], ["Si", 0.3333, 0.1667, 0.386], ["Si", 0.5, 0.5, 0.386], ["Si", 0.6667, 0.8333, 0.386], ["Si", 0.5, 1.0, 0.386], ["Si", 0.6667, 0.3333, 0.386], ["Si", 0.8333, 0.6667, 0.386], ["Si", 0.8333, 0.1667, 0.386], ["C", 0.1667, 0.6667, 0.3719], ["C", 0.3333, 0.0, 0.3719], ["C", 0.1667, 0.1667, 0.3719], ["C", 0.3333, 0.5, 0.3719], ["C", 0.5, 0.8333, 0.3719], ["C", 0.5, 0.3333, 0.3719], ["C", 0.6667, 0.6667, 0.3719], ["C", 0.8333, 0.0, 0.3719], ["C", 0.6667, 0.1667, 0.3719], ["C", 0.8333, 0.5, 0.3719], ["C", 0.0, 0.8333, 0.3719], ["C", 0.0, 0.3333, 0.3719], ["H", 0.1667, 0.6667, 0.3481], ["H", 0.3333, 0.0, 0.3481], ["H", 0.1667, 0.1667, 0.3481], ["H", 0.3333, 0.5, 0.3481], ["H", 0.5, 0.8333, 0.3481], ["H", 0.5, 0.3333, 0.3481], ["H", 0.6667, 0.6667, 0.3481], ["H", 0.8333, 0.0, 0.3481], ["H", 0.6667, 0.1667, 0.3481], ["H", 0.8333, 0.5, 0.3481], ["H", 0.0, 0.8333, 0.3481], ["H", 0.0, 0.3333, 0.3481], ["Si", 0.9945, 0.5001, 0.0009], ["Si", 0.1658, 0.8331, 0.0015], ["Si", 0.9965, 0.9945, 0.9999], ["Si", 0.1652, 0.34, 0.9989], ["Si", 0.3317, 0.6704, 0.9994], ["Si", 0.3325, 0.1678, 0.9978], ["Si", 0.4988, 0.5025, 0.9992], ["Si", 0.6678, 0.8369, 0.9991], ["Si", 0.5045, 0.0043, 0.0005], ["Si", 0.6666, 0.3309, 0.9978], ["Si", 0.8277, 0.6622, 0.0011], ["Si", 0.8371, 0.1682, 0.0013], ["C", 0.1654, 0.667, 0.0143], ["C", 0.3339, 0.0025, 0.0133], ["C", 0.1647, 0.1678, 0.0117], ["C", 0.333, 0.5032, 0.0133], ["C", 0.4996, 0.8348, 0.0136], ["C", 0.4991, 0.3336, 0.0122], ["C", 0.6643, 0.6678, 0.0138], ["C", 0.8344, 0.9992, 0.0143], ["C", 0.669, 0.1689, 0.0143], ["C", 0.8276, 0.4971, 0.0144], ["C", 0.9976, 0.8306, 0.0145], ["C", 0.0011, 0.3366, 0.0147], ["Si", 0.1667, 0.6667, 0.0562], ["Si", 0.3337, 0.001, 0.0558], ["Si", 0.1665, 0.1672, 0.0552], ["Si", 0.3332, 0.5006, 0.0557], ["Si", 0.5, 0.8334, 0.0558], ["Si", 0.5, 0.3333, 0.0551], ["Si", 0.6659, 0.6667, 0.0559], ["Si", 0.8335, 0.9995, 0.0561], ["Si", 0.6671, 0.1675, 0.056], ["Si", 0.8317, 0.4988, 0.0561], ["Si", 0.9994, 0.8328, 0.0564], ["Si", 0.0005, 0.334, 0.0563], ["C", 0.1667, 0.5, 0.07], ["C", 0.3333, 0.8333, 0.07], ["C", 0.1667, 1.0, 0.07], ["C", 0.3333, 0.3333, 0.07], ["C", 0.5, 0.6667, 0.07], ["C", 0.5, 0.1667, 0.07], ["C", 0.6667, 0.5, 0.07], ["C", 0.8333, 0.8333, 0.07], ["C", 0.6667, 1.0, 0.07], ["C", 0.8333, 0.3333, 0.07], ["C", 0.0, 0.6667, 0.07], ["C", 0.0, 0.1667, 0.07], ["Si", 0.1667, 0.5, 0.1121], ["Si", 0.3333, 0.8333, 0.1121], ["Si", 0.1667, 1.0, 0.1121], ["Si", 0.3333, 0.3333, 0.1121], ["Si", 0.5, 0.6667, 0.1121], ["Si", 0.5, 0.1667, 0.1121], ["Si", 0.6667, 0.5, 0.1121], ["Si", 0.8333, 0.8333, 0.1121], ["Si", 0.6667, 1.0, 0.1121], ["Si", 0.8333, 0.3333, 0.1121], ["Si", 0.0, 0.6667, 0.1121], ["Si", 0.0, 0.1667, 0.1121], ["C", 0.1667, 0.6667, 0.1262], ["C", 0.3333, 0.0, 0.1262], ["C", 0.1667, 0.1667, 0.1262], ["C", 0.3333, 0.5, 0.1262], ["C", 0.5, 0.8333, 0.1262], ["C", 0.5, 0.3333, 0.1262], ["C", 0.6667, 0.6667, 0.1262], ["C", 0.8333, 0.0, 0.1262], ["C", 0.6667, 0.1667, 0.1262], ["C", 0.8333, 0.5, 0.1262], ["C", 0.0, 0.8333, 0.1262], ["C", 0.0, 0.3333, 0.1262], ["Si", 0.1667, 0.6667, 0.1682], ["Si", 0.3333, 0.0, 0.1682], ["Si", 0.1667, 0.1667, 0.1682], ["Si", 0.3333, 0.5, 0.1682], ["Si", 0.5, 0.8333, 0.1682], ["Si", 0.5, 0.3333, 0.1682], ["Si", 0.6667, 0.6667, 0.1682], ["Si", 0.8333, 0.0, 0.1682], ["Si", 0.6667, 0.1667, 0.1682], ["Si", 0.8333, 0.5, 0.1682], ["Si", 0.0, 0.8333, 0.1682], ["Si", 0.0, 0.3333, 0.1682], ["C", 1.0, 0.5, 0.1821], ["C", 0.1667, 0.8333, 0.1821], ["C", 0.0, 0.0, 0.1821], ["C", 0.1667, 0.3333, 0.1821], ["C", 0.3333, 0.6667, 0.1821], ["C", 0.3333, 0.1667, 0.1821], ["C", 0.5, 0.5, 0.1821], ["C", 0.6667, 0.8333, 0.1821], ["C", 0.5, 1.0, 0.1821], ["C", 0.6667, 0.3333, 0.1821], ["C", 0.8333, 0.6667, 0.1821], ["C", 0.8333, 0.1667, 0.1821], ["Si", 1.0, 0.5, 0.2243], ["Si", 0.1667, 0.8333, 0.2243], ["Si", 0.0, 0.0, 0.2243], ["Si", 0.1667, 0.3333, 0.2243], ["Si", 0.3333, 0.6667, 0.2243], ["Si", 0.3333, 0.1667, 0.2243], ["Si", 0.5, 0.5, 0.2243], ["Si", 0.6667, 0.8333, 0.2243], ["Si", 0.5, 1.0, 0.2243], ["Si", 0.6667, 0.3333, 0.2243], ["Si", 0.8333, 0.6667, 0.2243], ["Si", 0.8333, 0.1667, 0.2243], ["C", 0.1667, 0.6667, 0.2383], ["C", 0.3333, 0.0, 0.2383], ["C", 0.1667, 0.1667, 0.2383], ["C", 0.3333, 0.5, 0.2383], ["C", 0.5, 0.8333, 0.2383], ["C", 0.5, 0.3333, 0.2383], ["C", 0.6667, 0.6667, 0.2383], ["C", 0.8333, 0.0, 0.2383], ["C", 0.6667, 0.1667, 0.2383], ["C", 0.8333, 0.5, 0.2383], ["C", 0.0, 0.8333, 0.2383], ["C", 0.0, 0.3333, 0.2383], ["H", 0.1667, 0.6667, 0.2622], ["H", 0.3333, 0.0, 0.2622], ["H", 0.1667, 0.1667, 0.2622], ["H", 0.3333, 0.5, 0.2622], ["H", 0.5, 0.8333, 0.2622], ["H", 0.5, 0.3333, 0.2622], ["H", 0.6667, 0.6667, 0.2622], ["H", 0.8333, 0.0, 0.2622], ["H", 0.6667, 0.1667, 0.2622], ["H", 0.8333, 0.5, 0.2622], ["H", 0.0, 0.8333, 0.2622], ["H", 0.0, 0.3333, 0.2622], ["O", 0.2205, 0.0282, 0.7987], ["O", 0.6268, 0.5385, 0.8226], ["Y", 0.5069, 0.4708, 0.7392], ["Y", 0.4455, 0.2718, 0.8018], ["O", 0.7356, 0.0788, 0.8568], ["Y", 0.9906, 0.9634, 0.8078], ["O", 0.1427, 0.393, 0.8547], ["O", 0.8811, 0.7792, 0.8982], ["O", 0.495, 0.6909, 0.8515], ["O", 0.6617, 0.3206, 0.961], ["O", 0.3033, 0.0178, 0.7022], ["Zr", 0.2694, 0.5969, 0.7446], ["O", 0.3174, 0.1635, 0.647], ["O", 0.851, 0.1923, 0.648], ["Y", 0.4898, 0.1722, 0.6755], ["O", 0.9863, 0.5035, 0.9653], ["O", 0.6504, 0.8287, 0.6478], ["O", 0.5286, 0.5065, 0.6481], ["O", 0.8389, 0.6685, 0.6461], ["O", 0.9228, 0.7018, 0.8402], ["Zr", 0.5539, 0.718, 0.8047], ["Y", 0.5102, 0.6903, 0.9327], ["O", 0.1625, 0.8341, 0.9645], ["Y", 0.9602, 0.1764, 0.7466], ["Y", 0.1177, 0.1681, 0.9342], ["O", 0.3343, 0.2813, 0.7612], ["O", 0.1646, 0.98, 0.9093], ["O", 0.9109, 0.7075, 0.7731], ["Y", 0.9712, 0.1599, 0.8632], ["O", 0.605, 0.6893, 0.7633], ["Y", 0.5117, 0.3502, 0.9317], ["O", 0.3304, 0.1679, 0.9604], ["O", 0.76, 0.1711, 0.7636], ["O", 0.0875, 0.7037, 0.9098], ["O", 0.6685, 0.3474, 0.6476], ["Y", 0.7215, 0.0156, 0.6775], ["Y", 0.0966, 0.4194, 0.8081], ["O", 0.3616, 0.3166, 0.8422], ["O", 0.2502, 0.779, 0.7589], ["O", 0.5574, 0.5462, 0.8973], ["Y", 0.4834, 0.6438, 0.6771], ["O", 0.4684, 0.8136, 0.7059], ["Y", 0.7139, 0.6871, 0.8623], ["Y", 0.5606, 0.9654, 0.7433], ["O", 0.5451, 0.9046, 0.8004], ["O", 0.0185, 0.8526, 0.7135], ["Y", 0.0582, 0.3855, 0.6758], ["O", 0.3504, 0.5097, 0.7168], ["Y", 0.1335, 0.529, 0.9328], ["Zr", 0.3494, 0.4643, 0.8726], ["Zr", 0.8076, 0.5562, 0.804], ["O", 0.2777, 0.8872, 0.8565], ["Y", 0.2874, 0.8112, 0.6779], ["Y", 0.3436, 0.9528, 0.9318], ["Y", 0.7241, 0.16, 0.812], ["O", 0.7654, 0.9748, 0.7249], ["Y", 0.3383, 0.9182, 0.8023], ["O", 0.0783, 0.4282, 0.757], ["Y", 0.029, 0.6787, 0.7335], ["O", 0.6677, 0.8417, 0.9631], ["O", 0.8807, 0.4147, 0.8117], ["O", 0.5271, 0.9021, 0.9103], ["O", 0.2975, 0.289, 0.901], ["O", 0.6499, 0.4146, 0.7732], ["O", 0.1616, 0.856, 0.6469], ["O", 0.4897, 0.1544, 0.905], ["O", 0.8276, 0.6609, 0.9644], ["O", 0.8472, 0.1668, 0.9657], ["Y", 0.2411, 0.0572, 0.7477], ["O", 0.6354, 0.1291, 0.7058], ["O", 0.1819, 0.3425, 0.6465], ["O", 0.4985, 0.5085, 0.9623], ["O", 0.6692, 0.6441, 0.7035], ["O", 0.0048, 0.0112, 0.7607], ["O", 0.9661, 0.99, 0.6452], ["O", 0.5147, 0.0154, 0.964], ["O", 0.3258, 0.6734, 0.9622], ["O", 0.9664, 0.18, 0.8098], ["O", 0.3265, 0.5874, 0.7908], ["O", 0.5006, 0.9969, 0.6487], ["Y", 0.119, 0.0424, 0.6775], ["Y", 0.7029, 0.3089, 0.7369], ["O", 0.7596, 0.8361, 0.8217], ["O", 0.1641, 0.3533, 0.9621], ["O", 0.3294, 0.6692, 0.6475], ["Y", 0.817, 0.8142, 0.7371], ["Y", 0.3299, 0.1355, 0.8696], ["Y", 0.5113, 0.9134, 0.8639], ["O", 0.5039, 0.1271, 0.8294], ["O", 0.85, 0.5, 0.7101], ["O", 0.5603, 0.3532, 0.7066], ["O", 0.072, 0.0129, 0.8557], ["Y", 0.7062, 0.1211, 0.9314], ["O", 0.3131, 0.5759, 0.9038], ["O", 0.9959, 0.9729, 0.9626], ["O", 0.9462, 0.1835, 0.9093], ["Zr", 0.0685, 0.8179, 0.8735], ["Zr", 0.9822, 0.794, 0.9382], ["Zr", 0.7289, 0.5254, 0.6765], ["O", 0.1595, 0.6119, 0.7067], ["O", 0.0001, 0.5072, 0.6469], ["O", 0.4571, 0.0856, 0.7652], ["O", 0.0361, 0.19, 0.7015]]}, "structure_after_r2scan": {"lattice_angstrom": [[9.228, 5.328, 0.0], [-9.228, 5.328, 0.0], [0.0, 0.0, 44.906]], "sites_fractional": [["Si", 0.9941, 0.5029, 0.6108], ["Si", 0.1684, 0.8318, 0.6099], ["Si", 0.994, 0.0041, 0.6112], ["Si", 0.1682, 0.3365, 0.6109], ["Si", 0.3346, 0.6637, 0.611], ["Si", 0.3276, 0.1629, 0.6106], ["Si", 0.5008, 0.4973, 0.6102], ["Si", 0.6647, 0.8338, 0.6115], ["Si", 0.4986, 0.9977, 0.6103], ["Si", 0.6664, 0.3365, 0.6091], ["Si", 0.8339, 0.6708, 0.6101], ["Si", 0.8355, 0.1756, 0.6106], ["C", 0.1664, 0.6648, 0.5971], ["C", 0.3329, 0.9992, 0.5962], ["C", 0.1636, 0.1669, 0.5969], ["C", 0.3355, 0.5002, 0.5963], ["C", 0.4989, 0.8322, 0.5968], ["C", 0.4966, 0.3297, 0.5964], ["C", 0.6667, 0.6688, 0.5968], ["C", 0.8293, 0.0027, 0.5971], ["C", 0.6652, 0.1678, 0.5968], ["C", 0.831, 0.503, 0.5956], ["C", 0.0017, 0.8377, 0.5974], ["C", 0.0013, 0.3388, 0.5965], ["Si", 0.1667, 0.6658, 0.5545], ["Si", 0.3333, 0.9998, 0.5543], ["Si", 0.166, 0.1665, 0.5546], ["Si", 0.3337, 0.5001, 0.5544], ["Si", 0.4998, 0.8328, 0.5545], ["Si", 0.4989, 0.3322, 0.5543], ["Si", 0.6665, 0.6672, 0.5545], ["Si", 0.8325, 0.0004, 0.5547], ["Si", 0.6662, 0.1666, 0.5544], ["Si", 0.8329, 0.5004, 0.5539], ["Si", 0.0005, 0.8345, 0.5546], ["Si", 0.0004, 0.3346, 0.5545], ["C", 0.1667, 0.5, 0.5403], ["C", 0.3333, 0.8333, 0.5403], ["C", 0.1667, 1.0, 0.5403], ["C", 0.3333, 0.3333, 0.5403], ["C", 0.5, 0.6667, 0.5403], ["C", 0.5, 0.1667, 0.5403], ["C", 0.6667, 0.5, 0.5403], ["C", 0.8333, 0.8333, 0.5403], ["C", 0.6667, 1.0, 0.5403], ["C", 0.8333, 0.3333, 0.5403], ["C", 0.0, 0.6667, 0.5403], ["C", 0.0, 0.1667, 0.5403], ["Si", 0.1667, 0.5, 0.4981], ["Si", 0.3333, 0.8333, 0.4981], ["Si", 0.1667, 1.0, 0.4981], ["Si", 0.3333, 0.3333, 0.4981], ["Si", 0.5, 0.6667, 0.4981], ["Si", 0.5, 0.1667, 0.4981], ["Si", 0.6667, 0.5, 0.4981], ["Si", 0.8333, 0.8333, 0.4981], ["Si", 0.6667, 1.0, 0.4981], ["Si", 0.8333, 0.3333, 0.4981], ["Si", 0.0, 0.6667, 0.4981], ["Si", 0.0, 0.1667, 0.4981], ["C", 0.1667, 0.6667, 0.4841], ["C", 0.3333, 0.0, 0.4841], ["C", 0.1667, 0.1667, 0.4841], ["C", 0.3333, 0.5, 0.4841], ["C", 0.5, 0.8333, 0.4841], ["C", 0.5, 0.3333, 0.4841], ["C", 0.6667, 0.6667, 0.4841], ["C", 0.8333, 0.0, 0.4841], ["C", 0.6667, 0.1667, 0.4841], ["C", 0.8333, 0.5, 0.4841], ["C", 0.0, 0.8333, 0.4841], ["C", 0.0, 0.3333, 0.4841], ["Si", 0.1667, 0.6667, 0.442], ["Si", 0.3333, 0.0, 0.442], ["Si", 0.1667, 0.1667, 0.442], ["Si", 0.3333, 0.5, 0.442], ["Si", 0.5, 0.8333, 0.442], ["Si", 0.5, 0.3333, 0.442], ["Si", 0.6667, 0.6667, 0.442], ["Si", 0.8333, 0.0, 0.442], ["Si", 0.6667, 0.1667, 0.442], ["Si", 0.8333, 0.5, 0.442], ["Si", 0.0, 0.8333, 0.442], ["Si", 0.0, 0.3333, 0.442], ["C", 1.0, 0.5, 0.4282], ["C", 0.1667, 0.8333, 0.4282], ["C", 0.0, 0.0, 0.4282], ["C", 0.1667, 0.3333, 0.4282], ["C", 0.3333, 0.6667, 0.4282], ["C", 0.3333, 0.1667, 0.4282], ["C", 0.5, 0.5, 0.4282], ["C", 0.6667, 0.8333, 0.4282], ["C", 0.5, 1.0, 0.4282], ["C", 0.6667, 0.3333, 0.4282], ["C", 0.8333, 0.6667, 0.4282], ["C", 0.8333, 0.1667, 0.4282], ["Si", 1.0, 0.5, 0.386], ["Si", 0.1667, 0.8333, 0.386], ["Si", 0.0, 0.0, 0.386], ["Si", 0.1667, 0.3333, 0.386], ["Si", 0.3333, 0.6667, 0.386], ["Si", 0.3333, 0.1667, 0.386], ["Si", 0.5, 0.5, 0.386], ["Si", 0.6667, 0.8333, 0.386], ["Si", 0.5, 1.0, 0.386], ["Si", 0.6667, 0.3333, 0.386], ["Si", 0.8333, 0.6667, 0.386], ["Si", 0.8333, 0.1667, 0.386], ["C", 0.1667, 0.6667, 0.3719], ["C", 0.3333, 0.0, 0.3719], ["C", 0.1667, 0.1667, 0.3719], ["C", 0.3333, 0.5, 0.3719], ["C", 0.5, 0.8333, 0.3719], ["C", 0.5, 0.3333, 0.3719], ["C", 0.6667, 0.6667, 0.3719], ["C", 0.8333, 0.0, 0.3719], ["C", 0.6667, 0.1667, 0.3719], ["C", 0.8333, 0.5, 0.3719], ["C", 0.0, 0.8333, 0.3719], ["C", 0.0, 0.3333, 0.3719], ["H", 0.1667, 0.6667, 0.3481], ["H", 0.3333, 0.0, 0.3481], ["H", 0.1667, 0.1667, 0.3481], ["H", 0.3333, 0.5, 0.3481], ["H", 0.5, 0.8333, 0.3481], ["H", 0.5, 0.3333, 0.3481], ["H", 0.6667, 0.6667, 0.3481], ["H", 0.8333, 0.0, 0.3481], ["H", 0.6667, 0.1667, 0.3481], ["H", 0.8333, 0.5, 0.3481], ["H", 0.0, 0.8333, 0.3481], ["H", 0.0, 0.3333, 0.3481], ["Si", 0.9996, 0.5, 0.9994], ["Si", 0.1672, 0.8314, 0.0022], ["Si", 0.998, 0.991, 0.9993], ["Si", 0.167, 0.334, 0.9997], ["Si", 0.3328, 0.6671, 0.9987], ["Si", 0.3358, 0.1688, 0.9989], ["Si", 0.501, 0.4999, 0.9997], ["Si", 0.6679, 0.8351, 0.9992], ["Si", 0.4994, 0.9984, 0.0009], ["Si", 0.6687, 0.3277, 0.999], ["Si", 0.8284, 0.6599, 0.001], ["Si", 0.8389, 0.1671, 0.9997], ["C", 0.1677, 0.6654, 0.0141], ["C", 0.3336, 0.0014, 0.0139], ["C", 0.1653, 0.1637, 0.0124], ["C", 0.3341, 0.5005, 0.0131], ["C", 0.4992, 0.8317, 0.0136], ["C", 0.5026, 0.3332, 0.0131], ["C", 0.6659, 0.6667, 0.0138], ["C", 0.8362, 0.9987, 0.0134], ["C", 0.6685, 0.1635, 0.0139], ["C", 0.8316, 0.4958, 0.0137], ["C", 0.9979, 0.8278, 0.0144], ["C", 0.0021, 0.3346, 0.0139], ["Si", 0.1671, 0.666, 0.056], ["Si", 0.3336, 0.0007, 0.0561], ["Si", 0.166, 0.1659, 0.0554], ["Si", 0.3334, 0.5005, 0.0556], ["Si", 0.4996, 0.8326, 0.0558], ["Si", 0.5007, 0.3333, 0.0556], ["Si", 0.6663, 0.6666, 0.0559], ["Si", 0.834, 0.9998, 0.0557], ["Si", 0.6671, 0.1662, 0.0559], ["Si", 0.8327, 0.4987, 0.0559], ["Si", 0.9992, 0.8323, 0.0563], ["Si", 0.0003, 0.3337, 0.0558], ["C", 0.1667, 0.5, 0.07], ["C", 0.3333, 0.8333, 0.07], ["C", 0.1667, 1.0, 0.07], ["C", 0.3333, 0.3333, 0.07], ["C", 0.5, 0.6667, 0.07], ["C", 0.5, 0.1667, 0.07], ["C", 0.6667, 0.5, 0.07], ["C", 0.8333, 0.8333, 0.07], ["C", 0.6667, 1.0, 0.07], ["C", 0.8333, 0.3333, 0.07], ["C", 0.0, 0.6667, 0.07], ["C", 0.0, 0.1667, 0.07], ["Si", 0.1667, 0.5, 0.1121], ["Si", 0.3333, 0.8333, 0.1121], ["Si", 0.1667, 1.0, 0.1121], ["Si", 0.3333, 0.3333, 0.1121], ["Si", 0.5, 0.6667, 0.1121], ["Si", 0.5, 0.1667, 0.1121], ["Si", 0.6667, 0.5, 0.1121], ["Si", 0.8333, 0.8333, 0.1121], ["Si", 0.6667, 1.0, 0.1121], ["Si", 0.8333, 0.3333, 0.1121], ["Si", 0.0, 0.6667, 0.1121], ["Si", 0.0, 0.1667, 0.1121], ["C", 0.1667, 0.6667, 0.1262], ["C", 0.3333, 0.0, 0.1262], ["C", 0.1667, 0.1667, 0.1262], ["C", 0.3333, 0.5, 0.1262], ["C", 0.5, 0.8333, 0.1262], ["C", 0.5, 0.3333, 0.1262], ["C", 0.6667, 0.6667, 0.1262], ["C", 0.8333, 0.0, 0.1262], ["C", 0.6667, 0.1667, 0.1262], ["C", 0.8333, 0.5, 0.1262], ["C", 0.0, 0.8333, 0.1262], ["C", 0.0, 0.3333, 0.1262], ["Si", 0.1667, 0.6667, 0.1682], ["Si", 0.3333, 0.0, 0.1682], ["Si", 0.1667, 0.1667, 0.1682], ["Si", 0.3333, 0.5, 0.1682], ["Si", 0.5, 0.8333, 0.1682], ["Si", 0.5, 0.3333, 0.1682], ["Si", 0.6667, 0.6667, 0.1682], ["Si", 0.8333, 0.0, 0.1682], ["Si", 0.6667, 0.1667, 0.1682], ["Si", 0.8333, 0.5, 0.1682], ["Si", 0.0, 0.8333, 0.1682], ["Si", 0.0, 0.3333, 0.1682], ["C", 1.0, 0.5, 0.1821], ["C", 0.1667, 0.8333, 0.1821], ["C", 0.0, 0.0, 0.1821], ["C", 0.1667, 0.3333, 0.1821], ["C", 0.3333, 0.6667, 0.1821], ["C", 0.3333, 0.1667, 0.1821], ["C", 0.5, 0.5, 0.1821], ["C", 0.6667, 0.8333, 0.1821], ["C", 0.5, 1.0, 0.1821], ["C", 0.6667, 0.3333, 0.1821], ["C", 0.8333, 0.6667, 0.1821], ["C", 0.8333, 0.1667, 0.1821], ["Si", 1.0, 0.5, 0.2243], ["Si", 0.1667, 0.8333, 0.2243], ["Si", 0.0, 0.0, 0.2243], ["Si", 0.1667, 0.3333, 0.2243], ["Si", 0.3333, 0.6667, 0.2243], ["Si", 0.3333, 0.1667, 0.2243], ["Si", 0.5, 0.5, 0.2243], ["Si", 0.6667, 0.8333, 0.2243], ["Si", 0.5, 1.0, 0.2243], ["Si", 0.6667, 0.3333, 0.2243], ["Si", 0.8333, 0.6667, 0.2243], ["Si", 0.8333, 0.1667, 0.2243], ["C", 0.1667, 0.6667, 0.2383], ["C", 0.3333, 0.0, 0.2383], ["C", 0.1667, 0.1667, 0.2383], ["C", 0.3333, 0.5, 0.2383], ["C", 0.5, 0.8333, 0.2383], ["C", 0.5, 0.3333, 0.2383], ["C", 0.6667, 0.6667, 0.2383], ["C", 0.8333, 0.0, 0.2383], ["C", 0.6667, 0.1667, 0.2383], ["C", 0.8333, 0.5, 0.2383], ["C", 0.0, 0.8333, 0.2383], ["C", 0.0, 0.3333, 0.2383], ["H", 0.1667, 0.6667, 0.2622], ["H", 0.3333, 0.0, 0.2622], ["H", 0.1667, 0.1667, 0.2622], ["H", 0.3333, 0.5, 0.2622], ["H", 0.5, 0.8333, 0.2622], ["H", 0.5, 0.3333, 0.2622], ["H", 0.6667, 0.6667, 0.2622], ["H", 0.8333, 0.0, 0.2622], ["H", 0.6667, 0.1667, 0.2622], ["H", 0.8333, 0.5, 0.2622], ["H", 0.0, 0.8333, 0.2622], ["H", 0.0, 0.3333, 0.2622], ["O", 0.2549, 0.0183, 0.7992], ["O", 0.6532, 0.5205, 0.8218], ["Y", 0.5467, 0.4573, 0.7389], ["Y", 0.4831, 0.2641, 0.8033], ["O", 0.7753, 0.0652, 0.8565], ["Y", 0.0266, 0.9603, 0.8071], ["O", 0.182, 0.3886, 0.8515], ["O", 0.9079, 0.7803, 0.8978], ["O", 0.5261, 0.6793, 0.8511], ["O", 0.6659, 0.3103, 0.9623], ["O", 0.3153, 0.0052, 0.7013], ["Zr", 0.3139, 0.5918, 0.7422], ["O", 0.3167, 0.1429, 0.6473], ["O", 0.8448, 0.1983, 0.6467], ["Y", 0.5027, 0.1671, 0.6743], ["O", 0.0028, 0.5078, 0.9634], ["O", 0.6615, 0.8336, 0.6488], ["O", 0.512, 0.4919, 0.6462], ["O", 0.8406, 0.6745, 0.6468], ["O", 0.9482, 0.6794, 0.8421], ["Zr", 0.5851, 0.7014, 0.8045], ["Y", 0.5207, 0.6772, 0.9333], ["O", 0.1661, 0.8305, 0.9653], ["Y", 0.9904, 0.1711, 0.7479], ["Y", 0.1519, 0.1584, 0.935], ["O", 0.3751, 0.2692, 0.7616], ["O", 0.2023, 0.9662, 0.9093], ["O", 0.9449, 0.6975, 0.7742], ["Y", 0.0137, 0.161, 0.8633], ["O", 0.6372, 0.6746, 0.7628], ["Y", 0.5263, 0.3475, 0.9326], ["O", 0.3404, 0.1825, 0.9621], ["O", 0.7901, 0.1513, 0.7642], ["O", 0.1007, 0.688, 0.9099], ["O", 0.671, 0.3465, 0.6464], ["Y", 0.7945, 0.0338, 0.6781], ["Y", 0.1328, 0.4167, 0.8063], ["O", 0.3964, 0.3047, 0.8438], ["O", 0.2719, 0.7634, 0.7608], ["O", 0.5819, 0.5438, 0.8982], ["Y", 0.5221, 0.6374, 0.6776], ["O", 0.4715, 0.7715, 0.7131], ["Y", 0.7422, 0.6743, 0.8625], ["Y", 0.5973, 0.9457, 0.7446], ["O", 0.5781, 0.8902, 0.8011], ["O", 0.0247, 0.795, 0.7107], ["Y", 0.0622, 0.4065, 0.6761], ["O", 0.3841, 0.4877, 0.7168], ["Y", 0.1159, 0.4603, 0.9306], ["Zr", 0.3768, 0.4547, 0.8732], ["Zr", 0.8391, 0.5442, 0.8046], ["O", 0.3078, 0.8735, 0.8567], ["Y", 0.335, 0.8124, 0.6794], ["Y", 0.3249, 0.859, 0.9313], ["Y", 0.7601, 0.1509, 0.8126], ["O", 0.7961, 0.9521, 0.7255], ["Y", 0.3704, 0.9049, 0.8023], ["O", 0.1106, 0.4264, 0.7562], ["Y", 0.0552, 0.6437, 0.7367], ["O", 0.6657, 0.8392, 0.9632], ["O", 0.9129, 0.4029, 0.8119], ["O", 0.534, 0.8869, 0.9096], ["O", 0.3282, 0.2786, 0.9013], ["O", 0.69, 0.3997, 0.7721], ["O", 0.1767, 0.8271, 0.647], ["O", 0.5404, 0.1748, 0.9045], ["O", 0.8262, 0.6552, 0.9639], ["O", 0.8473, 0.1715, 0.9637], ["Y", 0.2797, 0.0458, 0.7486], ["O", 0.6374, 0.0901, 0.7051], ["O", 0.173, 0.3453, 0.6466], ["O", 0.5044, 0.5037, 0.9629], ["O", 0.7064, 0.6251, 0.7031], ["O", 0.0475, 0.0024, 0.7576], ["O", 0.9783, 0.0053, 0.6481], ["O", 0.491, 0.9964, 0.9641], ["O", 0.3306, 0.6713, 0.961], ["O", 0.0042, 0.172, 0.808], ["O", 0.3638, 0.5776, 0.789], ["O", 0.4947, 0.9906, 0.6472], ["Y", 0.1199, 0.9562, 0.6728], ["Y", 0.7313, 0.2801, 0.7349], ["O", 0.7945, 0.8176, 0.8199], ["O", 0.1699, 0.3371, 0.9629], ["O", 0.3441, 0.6624, 0.6481], ["Y", 0.85, 0.794, 0.7377], ["Y", 0.3689, 0.1263, 0.8721], ["Y", 0.5462, 0.9059, 0.8628], ["O", 0.542, 0.1153, 0.8296], ["O", 0.8928, 0.4651, 0.7083], ["O", 0.6048, 0.3447, 0.7058], ["O", 0.0998, 0.0027, 0.8555], ["Y", 0.6731, 0.1147, 0.935], ["O", 0.321, 0.5537, 0.9046], ["O", 0.0027, 0.9657, 0.9618], ["O", 0.0299, 0.2377, 0.9075], ["Zr", 0.0977, 0.81, 0.8738], ["Zr", 0.9889, 0.7788, 0.9389], ["Zr", 0.7851, 0.5152, 0.6757], ["O", 0.1928, 0.6076, 0.7061], ["O", 0.9733, 0.5083, 0.6474], ["O", 0.4912, 0.0687, 0.7651], ["O", 0.9765, 0.2161, 0.7033]]}, "definitions": "The barrier for holes is the channel's valence edge less the insulator's, and that for electrons is the insulator's conduction edge less the channel's. By our own rule, the glass's valence edge passes over one filled level for every 20 anions, which in oxides usually puts it 0.2 to 0.7 eV under the highest, and with nitrogen can put it further. Its conduction edge passes over up to as many empty levels that are spread over fewer than ten atoms.", "notes_on_the_results": {"caveats": ["Half or more of this design's stacks partly crystallised, so its mean barriers aren't those of a wholly amorphous insulator."]}, "run_times": ["r²SCAN and HSE06 on the channel's crystal (8 atoms): 8 s on 16 vCPUs (Intel Xeon).", "melt, quench and vibrations of the glass with PET-MAD, 6 runs (104 atoms): 812 to 2,100 s each on 4 vCPUs (AMD EPYC, Intel Xeon).", "r²SCAN relaxation of the glass in the DFT code, 6 runs (104 atoms): 89 to 534 s each on 16 vCPUs (AMD EPYC).", "levels of the glass in the DFT code, once with HSE06 and twice with dielectric-dependent PBE0, 6 runs (104 atoms): 220 to 393 s each on 16 vCPUs (AMD EPYC).", "melt and quench of the insulator on the channel with PET-MAD, 10 runs (271 atoms): 787 to 5,941 s each on 16 vCPUs (AMD EPYC, Intel Xeon).", "r²SCAN relaxation of the stack in the DFT code, 10 runs (367 atoms): 215 to 687 s each on 16 vCPUs (AMD EPYC, Intel Xeon)."]}